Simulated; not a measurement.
{"formula": "BaMgAs2", "space_group": "Fmm2", "property": "Seebeck coefficient against doping and temperature", "of": {"carriers": "electrons"}, "method": {"name": "Boltzmann equation at a constant relaxation time, on r²SCAN's bands with spin–orbit coupling and without rVV10", "program": "The DFT code and BoltzTraP2 26.3.1", "known_error": "In our tests on six undoped semimetals at 300 K, it had the wrong sign in four, and missed the measured coefficients by 9 to 177 μV/K. In later tests with the DFT code on ScAs and WSi₂, whose bands overlap by over 1 eV, it had the right signs, and missed their small coefficients by up to 7 μV/K. In our tests on 18 doped crystals with gaps under 1 eV in r²SCAN, it missed 76 measured coefficients by 24 μV/K in the median, and nine in ten by under 100."}, "notes": ["BoltzTraP2 interpolated the bands from 537 k-points that symmetry leaves distinct, and misses further points near the edges by about 2 meV.", "The undoped values hang on the gap, and the coefficient above all on the assumption that electrons and holes have the same relaxation time.", "Each mass is that of one parabolic band with as many electrons and the same conductivity or Seebeck coefficient. Those are of the electrons alone, and count the undoped crystal's own among them.", "While one sign of carrier conducts, the coefficient depends on how the relaxation time changes with energy, and not on its length. The second set of values has scattering in proportion to the density of states, which in doped crystals missed measurements by more, nearly always falling short, and sometimes had the wrong sign.", "Doping only moves the Fermi level in the static crystal's bands, which is crude at 10²¹ per cm³. Phonon drag and polarons are left out, and whether the crystal can be so doped or so heated isn't calculated."], "caution": "Some of these results are doubtful; see the notes after them.", "values": {"net_doping_per_cm3": [1e+18, 1e+19, 1e+20, 1e+21], "seebeck_coefficient_microvolt_per_K": {"300 K": [-106, -94, -40, null], "600 K": [-99, -98, -80, null], "900 K": [-106, -106, -101, null]}, "seebeck_coefficient_with_scattering_by_density_of_states_microvolt_per_K": {"300 K": [-73, -58, 7, null], "600 K": [-47, -43, -6, null], "900 K": [-39, -37, -19, null]}, "seebeck_coefficient_by_axis_microvolt_per_K": {"a": {"300 K": [-62, -62, -32, null], "600 K": [-35, -40, -63, null], "900 K": [-27, -31, -59, null]}, "b": {"300 K": [51, 46, 17, null], "600 K": [114, 110, 38, null], "900 K": [118, 114, 60, null]}, "c": {"300 K": [-110, -97, -40, null], "600 K": [-104, -102, -81, null], "900 K": [-112, -112, -104, null]}}, "conductivity_over_relaxation_time_1e18_per_ohm_m_s": {"300 K": [9.8, 12, 34, null], "600 K": [20, 21, 33, null], "900 K": [29, 30, 37, null]}, "conductivity_over_relaxation_time_by_axis_1e18_per_ohm_m_s": {"a": {"300 K": [2.2, 2.5, 5.6, null], "600 K": [4.0, 4.1, 5.7, null], "900 K": [5.9, 6.0, 6.8, null]}, "b": {"300 K": [0.1, 0.099, 0.057, null], "600 K": [0.11, 0.1, 0.076, null], "900 K": [0.14, 0.14, 0.12, null]}, "c": {"300 K": [27, 33, 96, null], "600 K": [56, 59, 94, null], "900 K": [82, 83, 100, null]}}, "undoped_seebeck_coefficient_microvolt_per_K": {"300 K": -107, "600 K": -99, "900 K": -106}, "undoped_seebeck_coefficient_with_scattering_by_density_of_states_microvolt_per_K": {"300 K": -75, "600 K": -47, "900 K": -40}, "undoped_seebeck_coefficient_by_axis_microvolt_per_K": {"a": {"300 K": -61, "600 K": -35, "900 K": -27}, "b": {"300 K": 53, "600 K": 115, "900 K": 118}, "c": {"300 K": -112, "600 K": -104, "900 K": -112}}, "undoped_conductivity_over_relaxation_time_1e18_per_ohm_m_s": {"300 K": 9.6, "600 K": 20, "900 K": 29}, "undoped_conductivity_over_relaxation_time_by_axis_1e18_per_ohm_m_s": {"a": {"300 K": 2.2, "600 K": 4.0, "900 K": 5.9}, "b": {"300 K": 0.1, "600 K": 0.11, "900 K": 0.14}, "c": {"300 K": 27, "600 K": 56, "900 K": 81}}, "undoped_carriers_of_each_sign_per_cm3": {"300 K": 1.5e+19, "600 K": 5e+19, "900 K": 1.1e+20}, "fermi_level_above_the_conduction_band_bottom_eV": {"300 K": [0.06, 0.07, 0.2, null], "600 K": [0.11, 0.12, 0.19, null], "900 K": [0.14, 0.15, 0.19, null]}, "conductivity_mass_in_electron_masses": {"300 K": [0.043, 0.046, 0.083, null], "600 K": [0.073, 0.074, 0.095, null], "900 K": [0.11, 0.11, 0.12, null]}, "seebeck_mass_in_electron_masses": {"300 K": [0.26, 0.25, 0.29, null], "600 K": [0.29, 0.29, 0.33, null], "900 K": [0.37, 0.37, 0.4, null]}, "highest_power_factor_over_relaxation_time_1e10_W_per_m_K2_s": {"300 K": 11, "600 K": 22, "900 K": 40}, "doping_at_that_power_factor_per_cm3": {"300 K": 1e+17, "600 K": 3e+20, "900 K": 2e+20}, "seebeck_coefficient_at_that_power_factor_microvolt_per_K": {"300 K": -107, "600 K": -60, "900 K": -88}, "with_a_coefficient_of_at_least_100_microvolt_per_K": {"highest_power_factor_over_relaxation_time_1e10_W_per_m_K2_s": {"900 K": 38}, "doping_at_that_power_factor_per_cm3": {"900 K": 1e+20}, "seebeck_coefficient_at_that_power_factor_microvolt_per_K": {"900 K": -100}}, "gap_of_these_bands_eV": 0.03}, "structure": {"cell": {"a": 6.14, "b": 23.545, "c": 5.978}, "sites": [["Ba", "8c", 0, 0.1093, 0], ["Mg", "8b", 0.25, 0.25, 0.2486], ["As", "8c", 0, 0.1831, 0.4985], ["As", "8d", 0.2015, 0, 0.2871]], "relaxed_in": "r²SCAN+rVV10", "starting_structure": "a calculated one from the Alexandria database"}, "ground_state": {"method": "r²SCAN+rVV10", "program": "dft", "energy_above_hull_meV_per_atom": 43, "magnetic_order": "none"}, "notes_on_the_results": {"notes": ["The undoped crystal's own electrons and holes change the coefficient by 10 μV/K or more up to 10¹⁹ per cm³ at 300 K, up to 10¹⁹ at 600 K and up to 10²⁰ at 900 K, and the second set's often at heavier doping and lower temperature too. Those values hang on the gap, and on giving electrons and holes the same relaxation time. r²SCAN usually makes a gap too narrow. HSE06 gives these bands a gap of 0.12 eV.", "The bands have a gap of 0.03 eV, against a gap or overlap of under 0.05 eV without spin–orbit coupling. A narrow gap or an overlap can change much with the method, and these results with it.", "Within 0.3 eV of their bottom, the conduction bands have minima at a point near k = (0, 0, 0.4) (2 valleys). Here k is in the reciprocal axes of the conventional cell. Valleys with a barrier of under 15 meV between them count as one.", "If the real crystal has a gap, even HSE06 may leave it too narrow or closed, since the structure was relaxed without one, which can move the bonds that set it.", "A null Seebeck coefficient at one doping is where the Fermi level would lie over 0.5 eV beyond the gap, which wasn't calculated.", "The values without an axis are for grains of all orientations side by side. It can conduct under 5% as well along b as it does at best, so the coefficient there is of little use, and a few carriers of the other sign can set it.", "The highest power factor is sought among the dopings of 10¹⁷ to 10²¹ per cm³ that give the coefficient the carriers' own sign, and leave the Fermi level within 0.5 eV of the gap. At 300 K it is still rising at one of those limits. At 600 and 900 K its coefficient is under 100 μV/K in size, so the carriers' own conduction of heat would leave a poor thermoelectric.", "The remaining notes are on the crystal's structure and ground state.", "The ground state's bands, in r²SCAN+rVV10, touch or overlap only slightly, and that functional can close a real gap."]}, "run_times": {"this_property": ["r²SCAN single point, 2 runs (8 atoms): 8 s (40 k-points) and 59 s (448 k-points) on 4 vCPUs (Intel Xeon).", "r²SCAN single point with band energies, 2 runs (8 atoms, 135 k-points): 14 s (bands at 137 k-points) and 28 s (bands at 566 k-points) on 16 vCPUs.", "r²SCAN single point with band energies, 2 runs (8 atoms, 135 k-points): 15 s (bands at 20 k-points) and 18 s (bands at 24 k-points) on 4 vCPUs (Intel Xeon).", "r²SCAN+SOC single point with band energies, 4 runs (8 atoms, 96 k-points): from 14 s (bands at 49 k-points) to 70 s (bands at 260 k-points) on 16 vCPUs, summing to 2.2 min.", "BoltzTraP2, band interpolation and Boltzmann transport (8 atoms, 10 bands, 537 irreducible k-points): 15 s on 4 vCPUs (Intel Xeon).", "BoltzTraP2, band interpolation and search for valleys (8 atoms, 10 bands, 537 irreducible k-points): 14 s on 4 vCPUs (Intel Xeon).", "Together these used 55 vCPU-minutes."]}}